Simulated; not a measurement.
{"series": "Core levels after adsorption of ethyl compounds, EtX, on hydroxylated monoclinic HfO₂(-111), with 2.3 terminal OH, 2.3 bridging OH and 2.3 H₂O per nm²", "what_changes": "the head group X", "about": "These values are gathered from the members' own records, and the series may have further members that aren't given here. A pair of members is compared in the methods that have both. The methods disagree on it if two put it in opposite orders, each by more than any stated margin, and it's otherwise too close to tell if one is within that margin. Signs are counted likewise. A percentage is null where the mean size is within the margin. Agreement between methods doesn't show that they're right.", "quantities": [{"quantity": "shift of the named atom's line from the free molecule's, in eV", "methods_and_checks": ["Plane-wave PAW DFT in VASP 6.6.1, as the difference of total energies with and without a core hole, corrected on a surface for the hole's periodic images. Each functional takes the same structure, which r²SCAN+rVV10 in our DFT code relaxed, mostly from a learned potential's proposal. Each element's binding energies are tied to one measured line, so the functionals' agreement on their size shows little, and it's their changes between members that test them. The runs have a frozen core, and on our test molecules r²SCAN's 2p shifts of Al, Si, P and S were on average 6 to 7% larger than all-electron PySCF's, by up to 0.6 eV, and some metals' were off by as large a share or more. A small shift whose initial- and final-state parts nearly cancel can be off by a larger one. A member with unlike atoms of an element gives the sort that its note names. Unless the quantity names an element, that atom can be of another element from one member to the next, as the one that binds comes first. Outside metals each face has its own zero, its vacuum level, so a change of binding energy between faces includes that of their potentials, and spectra wouldn't show it as it stands. Members can differ in their site and coverage, and their own records have the known errors."], "members": [{"member": "EtOH", "note": "1s of O in EtOH, bonded to H and C, and to Hf of the surface; counted from free EtOH's O bonded to H and C; its sort is unchecked against measurements", "r²SCAN": -0.37, "HSE06": -0.36, "PBEsol": -0.46}, {"member": "EtSH", "note": "2p3/2 of S in EtSH, bonded to H and C, and to Hf of the surface; counted from free EtSH's S bonded to H and C; its sort is unchecked against measurements", "r²SCAN": -0.46, "HSE06": -0.42, "PBEsol": -0.54}], "agreement": {"margin": 0.1, "all methods": {"on_each_member's_sign": {"agree": 2, "disagree": 0}, "on_each_pair's_order": {"agree": 0, "disagree": 0, "too_close_to_tell": 1}}, "HSE06 against r²SCAN": {"on_each_member's_sign": {"agree": 2, "disagree": 0}, "on_each_pair's_order": {"agree": 0, "disagree": 0, "too_close_to_tell": 1}, "mean_difference": 0.025, "mean_absolute_difference_as_percent_of_the_mean_size": 6.0, "mean_absolute_difference_in_changes_between_members_as_percent_of_their_mean_size": null}, "PBEsol against r²SCAN": {"on_each_member's_sign": {"agree": 2, "disagree": 0}, "on_each_pair's_order": {"agree": 0, "disagree": 0, "too_close_to_tell": 1}, "mean_difference": -0.085, "mean_absolute_difference_as_percent_of_the_mean_size": 20.5, "mean_absolute_difference_in_changes_between_members_as_percent_of_their_mean_size": null}}}, {"quantity": "C 1s binding energy from the clean face's vacuum level, in eV", "methods_and_checks": ["Plane-wave PAW DFT in VASP 6.6.1, as the difference of total energies with and without a core hole, corrected on a surface for the hole's periodic images. Each functional takes the same structure, which r²SCAN+rVV10 in our DFT code relaxed, mostly from a learned potential's proposal. Each element's binding energies are tied to one measured line, so the functionals' agreement on their size shows little, and it's their changes between members that test them. The runs have a frozen core, and on our test molecules r²SCAN's 2p shifts of Al, Si, P and S were on average 6 to 7% larger than all-electron PySCF's, by up to 0.6 eV, and some metals' were off by as large a share or more. A small shift whose initial- and final-state parts nearly cancel can be off by a larger one. A member with unlike atoms of an element gives the sort that its note names. Unless the quantity names an element, that atom can be of another element from one member to the next, as the one that binds comes first. Outside metals each face has its own zero, its vacuum level, so a change of binding energy between faces includes that of their potentials, and spectra wouldn't show it as it stands. Members can differ in their site and coverage, and their own records have the known errors."], "members": [{"member": "EtOH", "note": "1s of C in EtOH, bonded to 2 H, O and C; its sort is unchecked against measurements", "r²SCAN": 291.96, "HSE06": 292.04, "PBEsol": 291.88}, {"member": "EtSH", "note": "1s of C in EtSH, bonded to 2 H, C and S; its sort is unchecked against measurements", "r²SCAN": 290.58, "HSE06": 290.64, "PBEsol": 290.54}], "agreement": {"margin": 0.1, "all methods": {"on_each_member's_sign": {"agree": 2, "disagree": 0}, "on_each_pair's_order": {"agree": 1, "disagree": 0}}, "HSE06 against r²SCAN": {"on_each_member's_sign": {"agree": 2, "disagree": 0}, "on_each_pair's_order": {"agree": 1, "disagree": 0}, "mean_difference": 0.07, "mean_absolute_difference_as_percent_of_the_mean_size": 0.0, "mean_absolute_difference_in_changes_between_members_as_percent_of_their_mean_size": 1.4}, "PBEsol against r²SCAN": {"on_each_member's_sign": {"agree": 2, "disagree": 0}, "on_each_pair's_order": {"agree": 1, "disagree": 0}, "mean_difference": -0.06, "mean_absolute_difference_as_percent_of_the_mean_size": 0.0, "mean_absolute_difference_in_changes_between_members_as_percent_of_their_mean_size": 2.9}}}, {"quantity": "shift from the substrate's own line, of a surface atom that the species has changed, in eV", "methods_and_checks": ["Plane-wave PAW DFT in VASP 6.6.1, as the difference of total energies with and without a core hole, corrected on a surface for the hole's periodic images. Each functional takes the same structure, which r²SCAN+rVV10 in our DFT code relaxed, mostly from a learned potential's proposal. Each element's binding energies are tied to one measured line, so the functionals' agreement on their size shows little, and it's their changes between members that test them. The runs have a frozen core, and on our test molecules r²SCAN's 2p shifts of Al, Si, P and S were on average 6 to 7% larger than all-electron PySCF's, by up to 0.6 eV, and some metals' were off by as large a share or more. A small shift whose initial- and final-state parts nearly cancel can be off by a larger one. A member with unlike atoms of an element gives the sort that its note names. Unless the quantity names an element, that atom can be of another element from one member to the next, as the one that binds comes first. Outside metals each face has its own zero, its vacuum level, so a change of binding energy between faces includes that of their potentials, and spectra wouldn't show it as it stands. Members can differ in their site and coverage, and their own records have the known errors."], "members": [{"member": "EtOH", "note": "4f7/2 of surface Hf bonded to 6 O, and to O of the species; its sort is unchecked against measurements", "r²SCAN": 0.26, "HSE06": 0.29, "PBEsol": 0.24}, {"member": "EtSH", "note": "4f7/2 of surface Hf bonded to 6 O, and to S of the species; its sort is unchecked against measurements", "r²SCAN": 0.19, "HSE06": 0.22, "PBEsol": 0.18}], "agreement": {"margin": 0.1, "all methods": {"on_each_member's_sign": {"agree": 2, "disagree": 0}, "on_each_pair's_order": {"agree": 0, "disagree": 0, "too_close_to_tell": 1}}, "HSE06 against r²SCAN": {"on_each_member's_sign": {"agree": 2, "disagree": 0}, "on_each_pair's_order": {"agree": 0, "disagree": 0, "too_close_to_tell": 1}, "mean_difference": 0.03, "mean_absolute_difference_as_percent_of_the_mean_size": 13.3, "mean_absolute_difference_in_changes_between_members_as_percent_of_their_mean_size": null}, "PBEsol against r²SCAN": {"on_each_member's_sign": {"agree": 2, "disagree": 0}, "on_each_pair's_order": {"agree": 0, "disagree": 0, "too_close_to_tell": 1}, "mean_difference": -0.015, "mean_absolute_difference_as_percent_of_the_mean_size": 6.7, "mean_absolute_difference_in_changes_between_members_as_percent_of_their_mean_size": null}}}]}